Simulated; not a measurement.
{"formula": "Y3In3TiS8", "space_group": "R-3m", "property": "lattice thermal conductivity", "of": {"temperature_K": 300}, "method": {"name": "the phonons' Boltzmann equation with three-phonon, four-phonon and isotope scattering but none by electrons, and wave-like tunnelling between branches, on forces from r²SCAN+rVV10", "program": "The DFT code, phono3py 4.13 and FourPhonon 1.3, with our own scripts for the force constants", "known_error": "In our test of r²SCAN near 300 K on 7 crystals with such strongly damped phonons, it was typically a factor of 1.4 from the measured value, and mostly too low. None of those was a metal or a magnet, or held hydrogen."}, "notes": ["The crystal is taken as perfectly ordered, and any mixing of its elements on one kind of site, as in a solid solution, would usually lower the conductivity, and greatly if their masses differ widely.", "The conductivity is a mean over directions, for the perfect lattice as it is at 0 K, whether or not that survives to this temperature.", "The force constants were fitted to the forces in 84 randomly displaced supercells, without the long-range forces of Born charges, which need a gap.", "The strongest bonds set the cubic forces' share, which says little of a loosely held atom.", "The carriers' medians are weighted by the heat that each mode carries, and that of the free path needn't be the product of the other two. These medians follow whichever modes still carry the heat, so more scattering can raise them.", "The carriers' speed along a direction is only its part that way, and the figures that name no direction are of the mean.", "Branches are counted from the lowest at each wavevector.", "The phonons' mesh has 441 wavevectors, and a listed mode's share of the heat is that of all its equivalent wavevectors together. The modes nearest Γ also stand for the longer waves that the mesh misses, so their shares, and those of the lowest frequencies, depend on the mesh. The four-phonon rates are sampled at random, so the lifetime and share of a mode that is scattered mostly that way can be far off.", "Tunnelling between branches is in the conductivity, and is left out of the shares of the heat and of the medians.", "An element's sites are numbered in the order in which the structure lists them.", "The heat capacity and the diffusivity too are the vibrations' alone.", "The supercells' electrons are smeared by 0.2 eV, which weakens any anomaly that comes from the Fermi surface.", "Wavevectors q are in the reciprocal axes of the conventional cell."], "caution": "Some of these results are doubtful; see the notes after them.", "values": {"conductivity_W_per_m_K": 0.75, "conductivity_by_axis_W_per_m_K": {"a": 0.93, "b": 0.93, "c": 0.37}, "isotopically_pure_conductivity_W_per_m_K": 0.75, "conductivity_in_100_nm_grains_W_per_m_K": 0.73, "conductivity_by_axis_within_one_100_nm_grain_W_per_m_K": {"a": 0.91, "b": 0.91, "c": 0.36}, "frequency_below_which_heat_is_carried_in_100_nm_grains_cm-1": {"50%": 113, "90%": 240}, "percent_of_heat_by_the_lowest_three_branches_in_100_nm_grains": 10, "lattice_thermal_diffusivity_mm2_per_s": 0.48, "isochoric_heat_capacity_MJ_per_m3_K": 1.54, "heat_carriers": {"median_free_path_nm": 2.2, "median_speed_km_per_s": 1.7, "median_lifetime_ps": 1.3, "percent_of_heat_capacity_that_carries_half_the_heat": 5.4}, "heat_carriers_along_the_best_direction": {"median_speed_km_per_s": 1.4, "median_lifetime_ps": 1.3, "percent_of_heat_capacity_that_carries_half_the_heat": 3.0}, "heat_carriers_along_the_worst_direction": {"median_speed_km_per_s": 0.91, "median_lifetime_ps": 1.1, "percent_of_heat_capacity_that_carries_half_the_heat": 2.1}, "frequency_below_which_heat_is_carried_cm-1": {"50%": 113, "90%": 238}, "percent_of_heat_by_frequency_cm-1": {"0 to 50": 22, "50 to 100": 19, "100 to 150": 32, "150 to 200": 9, "200 to 250": 10, "250 to 300": 6, "over 300": 2}, "percent_of_heat_by_branch": {"1": 4, "2": 6, "3": 1, "4": 2, "5": 5, "6": 5, "7 to 45": 77}, "modes_that_carry_the_most_heat": [{"branch": 5, "at": "q = (1/7, 0, 0)", "equivalent_wavevectors": 6, "frequency_cm-1": 33, "speed_km_per_s": 3.3, "lifetime_ps": 3.2, "percent_of_heat": 2.2}, {"branch": 2, "at": "q = (1/7, 0, 0)", "equivalent_wavevectors": 6, "frequency_cm-1": 20, "speed_km_per_s": 2.4, "lifetime_ps": 5.1, "percent_of_heat": 1.9}, {"branch": 1, "at": "q = (1/7, 0, 0)", "equivalent_wavevectors": 6, "frequency_cm-1": 16, "speed_km_per_s": 2.1, "lifetime_ps": 6.0, "percent_of_heat": 1.7}, {"branch": 5, "at": "q = (1/7, 0, 1/3)", "equivalent_wavevectors": 6, "frequency_cm-1": 35, "speed_km_per_s": 3.3, "lifetime_ps": 3.1, "percent_of_heat": 1.7}, {"branch": 6, "at": "q = (0, 1/7, 1/3)", "equivalent_wavevectors": 6, "frequency_cm-1": 38, "speed_km_per_s": 3.5, "lifetime_ps": 2.2, "percent_of_heat": 1.4}, {"branch": 17, "at": "q = (2/7, 3/7, 1/3)", "equivalent_wavevectors": 12, "frequency_cm-1": 125, "speed_km_per_s": 3.4, "lifetime_ps": 1.6, "percent_of_heat": 1.3}, {"branch": 2, "at": "q = (0, 1/7, 1/3)", "equivalent_wavevectors": 6, "frequency_cm-1": 20, "speed_km_per_s": 1.9, "lifetime_ps": 6.4, "percent_of_heat": 1.2}, {"branch": 17, "at": "q = (2/7, 2/7, 1)", "equivalent_wavevectors": 12, "frequency_cm-1": 125, "speed_km_per_s": 3.4, "lifetime_ps": 1.5, "percent_of_heat": 1.2}], "heat_capacity_weighted_anharmonic_linewidth_percent_of_frequency": 7.7, "that_linewidth_without_four_phonon_scattering_percent": 4.0, "cubic_forces_at_classical_thermal_displacements_percent_of_harmonic": 19, "four_phonon_percent_of_heat_carrying_phonons_scattering": 25, "tunnelling_percent_of_conductivity": 38}, "structure": {"cell": {"a": 7.699, "c": 22.014}, "sites": [["Y", "9d", 0.5, 0, 0.5], ["In", "9e", 0.5, 0, 0], ["Ti", "3b", 0, 0, 0.5], ["S", "6c", 0, 0, 0.2359], ["S", "18h", 0.1523, 0.8477, 0.5656]], "relaxed_in": "r²SCAN+rVV10", "starting_structure": "a calculated one from the Alexandria database"}, "ground_state": {"method": "r²SCAN+rVV10", "program": "dft", "energy_above_hull_meV_per_atom": 99, "magnetic_order": "none"}, "notes_on_the_results": {"notes": ["In r²SCAN+rVV10 the crystal has no gap, or one of under 0.1 eV. Heat that electrons carry, which is most of a good metal's, is left out, and so is their scattering of phonons. In our test, InAs, InSb and black phosphorus, whose calculated gaps are under 0.1 eV, came within 13% of their measured conductivities. Cu, TiC and θ-TaN came within 15% of the lattice's part in published calculations that have that scattering, but W was 4 times as high. Al was about 2 to 3.5 times as high as published even without it. TiN, HfN, TaC and NbC, which were checked for their high values, were 4 to 9 times as high as published lattice parts.", "The conductivity would be 30% higher without four-phonon scattering, and unchanged in the relaxation-time approximation.", "Our own correction for the longest sound waves, which phono3py's mesh samples poorly, gives 3% of the conductivity.", "The grains' walls are taken to scatter every phonon. The conductivity in grains includes 0.29 W/(m K) of tunnelling, which was calculated again with the walls' scattering added to the modes' widths. The values by axis within one grain include tunnelling.", "Tunnelling isn't calculated again for the mean values without four-phonon scattering and with one isotope of each element, but is held at 0.29 W/(m K).", "By the fitted force constants, the lowest optical mode at Γ is 26 cm⁻¹, moving the atoms mostly along c, with 92% of its kinetic energy on In; and the lowest mode of the waves that double the cell, at q = (0, 1/2, 1), is 25 cm⁻¹, with 55% of its kinetic energy on In, 26% on Y and 19% on S (13% on S2). Under 40 cm⁻¹ the fit can be off by tens of cm⁻¹, and can hide a weak instability. A mode can be low because its atoms are heavy, so these shares needn't show which atom is held most loosely.", "At 300 K its phonons are strongly damped. Heat then also shifts their frequencies, which is left out, and can change the value by a third or more.", "A separate calculation of its harmonic spectrum, by frozen waves, found no imaginary mode at its own wavevectors.", "The remaining notes are on the crystal's structure and ground state.", "The ground state's bands, in r²SCAN+rVV10, touch or overlap only slightly, and that functional can close a real gap."]}, "run_times": {"this_property": ["Drawing of randomly displaced supercells: 1 s on 4 vCPUs (Intel Xeon).", "r²SCAN+rVV10 single point, 88 runs: from 13 s (45 atoms, 18 k-points) to 1.7 min (75 atoms, 40 k-points) on 16 vCPUs (AMD EPYC), summing to 51 min.", "phono3py and FourPhonon, phonon Boltzmann transport with three-phonon scattering and randomly sampled four-phonon processes, after a fit of force constants to given forces (15 atoms, 441 three-phonon q-points): 2.5 min on 16 vCPUs (Intel Xeon).", "Together these used 14 vCPU-hours."]}}